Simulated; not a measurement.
{"property": "adsorption energy", "adsorbate": "GaCl3", "adsorbate_name": "gallium trichloride", "adsorbate_formula": "Cl3Ga", "surface": "bare monoclinic HfO₂(-111)", "series": ["Adsorption of compounds of Ga on bare monoclinic HfO₂(-111), changing the ligands", "Adsorption of the compounds MCl3 on bare monoclinic HfO₂(-111), changing the central atom M", "Adsorption of GaCl3 on bare oxides, changing the oxide", "Adsorption of GaCl3 on monoclinic HfO₂(-111), changing how the surface is ended"], "definition": "The energy of the slab with one adsorbate, less those of the relaxed clean slab and the free adsorbate, so that a negative one means binding. It has no zero-point, thermal or spin–orbit term.", "method": "Plane-wave PAW DFT, with a dipole correction and Gaussian smearing of 0.01 eV, extrapolated to none. r²SCAN+rVV10 relaxed the slabs at a cutoff of 570 eV with the Γ point. rev-vdW-DF2, RPBE-D3, HSE06-D3 and ωB97M-V are self-consistent single points on those structures, at 510 eV (570 for ωB97M-V). D3 is the dftd3 library's, with zero damping for RPBE and Becke–Johnson damping for HSE06. The free adsorbate is in a box, at Γ. The DFT code's cutoffs are the middle of a smooth edge, and its single points have its search for lower electronic states. The slab's runs have no spin, and that with the adsorbate was tested for a magnetic state.", "slab": "The slab was cut from the bulk crystal, with 3 trilayers, of which the lowest is held. Its back is bare and relaxed. Its cell has 72 O and 36 Hf, and one adsorbate on one side, which is 0.76 per nm².", "search": "The learned potential PET-MAD with D3 and another learned potential proposed poses from 208 starts and 48 further moves. DFT took a few steps in 10 trials, and went on to relax 5. The search was for the whole molecule, and didn't look for its reactions, whose products may lie much lower. Starts were put in contact, so a barrier may lie between the gas and a structure here.", "known_errors": "Against 25 measured energies of small molecules on bare MgO, TiO₂ and ZnO, r²SCAN+rVV10 passed our check. It missed them by 0.12 eV on average (20% of their mean), always binding too strongly, and changes between like cases by 0.08 eV (23%). The other methods' errors in the energies were 9% in rev-vdW-DF2, 17% in RPBE-D3, 24% in HSE06-D3 and 19% in ωB97M-V. None of those adsorbates had Cl or Ga, so this case counts as unchecked. In 76 adsorptions of molecules on silicon and, less often, its oxide and nitride, mostly weak ones, the mean differences from our values corrected to CCSD(T) were 8% (0.05 eV) for r²SCAN+rVV10, 10% for rev-vdW-DF2, 12% for ωB97M-V, 15% for RPBE-D3 and 17% for HSE06-D3. In 70 random cases, two searches that were at least as thorough as this one differed by over 0.05 eV in five (by up to 1.2 eV, or about 50%), and in a sixth only one of them found a minimum with the molecule whole. So a lower structure is missed in a few per cent or more. In 25 cases, 1.3 to 2 times the area moved the energy by 0.02 eV on average (1%), and 0.19 at most. In 27 cases on nine crystalline faces, a slab half as thick again moved it by 0.01 eV on average (1%) and 0.08 at most, but on rutile TiO₂(110) the thickness moved it by up to 0.3 eV (12%).", "notes": ["The energies count from a single molecule, but its vapour can be largely dimers or larger clusters, from which it would bind less strongly."], "adsorption_energy_eV": {"r²SCAN+rVV10": -3.06, "rev-vdW-DF2": -2.58, "RPBE-D3": -2.35, "HSE06-D3": -3.2, "ωB97M-V": -3.13}, "agreement": "The 5 functionals agree on the sign. They span 0.85 eV, or 28% of r²SCAN+rVV10's value.", "log10_of_the_desorption_rate_per_s": {"about": "Only an estimate, which takes the binding energy for the barrier. Its prefactor of 1e16 per second is assumed, and could be off by two or three powers of ten. Each 0.1 eV of error in the energy is about another, and r²SCAN+rVV10 mostly binds too strongly, so the true rate is probably higher, and may lie outside the range. A reaction may come first.", "150 °C": {"r²SCAN+rVV10": -20, "range_over_the_functionals": [-22, -12]}, "300 °C": {"r²SCAN+rVV10": -11, "range_over_the_functionals": [-12, -5]}}, "in_r²SCAN+rVV10": {"geometry": {"about": "A bond here is a distance within 0.4 Å of the sum of two covalent radii, or 0.3 Å with H.", "binding": "Its Ga is bonded to 1 O of the surface; 2 of its Cl are each bonded to 1 Hf of the surface.", "bonds_to_the_surface": {"adsorbate Ga (which had bonds to 3 Cl) to surface O (which had bonds to 2 Hf)": {"ang": [1.82], "bond_index_ICOBI": [0.65]}, "adsorbate Cl (which had bonds to 1 Ga) to surface Hf (which had bonds to 6 O)": {"ang": [2.76, 2.76], "bond_index_ICOBI": [0.33, 0.34]}}, "height_of_its_lowest_Cl_over_the_outermost_O_ang": 1.57, "its_most_changed_bonds_free_and_adsorbed_ang": {"Ga–Cl": [[2.1, 2.244], [2.1, 2.239], [2.1, 2.124]]}, "angles_free_and_adsorbed_deg": {"at its bonded Ga": [[120.0, 120.0, 120.0], [109.2, 109.5, 116.2]]}, "largest_move_in_the_slab_but_for_H_ang": {"Hf": 0.15}, "shortest_distance_to_its_periodic_images_ang": 8.59}, "parts_of_the_energy_eV": {"straining_the_slab": 0.79, "straining_the_adsorbate": 0.83, "joining_the_two_in_those_shapes": -4.68}, "rVV10's_term_within_the_whole_eV": -0.43, "bader_charges_e": {"net_on_the_adsorbate's_atoms": -0.09, "at_its_closest_bonds_before_and_after": {"adsorbate Ga (which had bonds to 3 Cl)": [1.61, 1.74], "surface O (which had bonds to 2 Hf)": [-1.25, -1.33], "adsorbate Cl (which had bonds to 1 Ga)": [-0.54, -0.62], "surface Hf (which had bonds to 6 O)": [2.69, 2.71]}}, "dipole_of_the_free_adsorbate_debye": 0.0, "shift_of_the_vacuum_level_on_adsorption_eV": 0.65, "vibrations": {"about": "Harmonic and unscaled. The slab is fixed but for atoms bonded to the adsorbate (unless 6.5 or more times as heavy as their partner), so some modes are partly the slab's. The zero-point change is with all of it fixed. The adsorbed list has only modes with over 12% of their kinetic energy on the adsorbate, so it may lack the Ga–O stretching against the surface, in which mostly the slab's lighter atom moves. Modes against the surface are rough, and those under 100 cm⁻¹ aren't listed.", "free_per_cm": [464, 464, 378, 138, 125, 125], "adsorbed_per_cm": [425, 349, 336, 318, 217, 196, 170, 162, 139, 124, 122], "change_of_zero_point_energy_on_adsorption_eV": 0.03}, "other_relaxed_structures": [{"binding": "2 of its Cl are each bonded to 1 Hf of the surface; its Ga is bonded to 1 O of the surface.", "closest_bonds": ["adsorbate Cl (which had bonds to 1 Ga) to surface Hf (which had bonds to 6 O), 2.71 Å", "adsorbate Ga (which had bonds to 3 Cl) to surface O (which had bonds to 2 Hf), 1.83 Å"], "energy_from_the_same_zero_eV": -3.03}, {"binding": "Its Ga is bonded to 1 O of the surface; 3 of its Cl are each bonded to 1 Hf of the surface.", "closest_bonds": ["adsorbate Ga (which had bonds to 3 Cl) to surface O (which had bonds to 3 Hf), 1.86 Å", "adsorbate Cl (which had bonds to 1 Ga) to surface Hf (which had bonds to 6 O), 2.81 Å"], "energy_from_the_same_zero_eV": -2.56}, {"binding": "It is split into Cl2Ga (bonded to the surface's Hf and O) and Cl (bonded to the surface's Hf). Within the adsorbate 1 Ga–Cl bond opened. Within the slab 1 Hf–O bond opened.", "energy_from_the_same_zero_eV": -2.85}], "structure": {"about": "In Å, from the slab's nearest atom, with z along the outward normal.", "cell_ang": [[11.87, 0.0, 0.0], [-4.945, 11.033, 0.0], [0.0, 0.0, 30.0]], "adsorbate": ["Ga -0.53 -0.61 1.63", "Cl -2.13 0.95 1.80", "Cl 0.96 -0.60 3.15", "Cl -1.47 -2.64 1.54"], "nearest_atoms_of_the_slab": ["O 0.00 0.00 0.00", "Hf -2.17 -2.93 -1.11", "Hf -1.64 1.04 -0.91", "O -2.71 2.92 -0.54", "O -2.74 -0.87 -0.68", "O -0.14 -2.36 -1.29", "O -0.93 -4.70 -0.99", "O -3.37 -4.52 -0.48", "Hf 1.10 -0.76 -1.58", "O -0.27 2.63 -0.92"]}}, "orbital_levels_from_the_vacuum_eV": {"about": "A thin slab's edges differ from a thick crystal's, and may be those of either face. An empty level within 1.2 eV of the vacuum is left out.", "r²SCAN+rVV10": {"clean_slab_over_the_whole_zone": {"highest_filled": -6.84, "lowest_empty": -2.36}, "free_adsorbate": {"highest_filled": -8.37, "lowest_empty": -2.71}, "clean_slab_on_the_mesh": {"highest_filled": -6.86, "lowest_empty": -2.3}, "with_the_adsorbate_on_the_mesh": {"highest_filled": -7.51, "lowest_empty": -2.96, "shares_of_those_on_the_adsorbate": [0.0, 0.0]}}, "HSE06": {"clean_slab_over_the_whole_zone": {"highest_filled": -7.52, "lowest_empty": -1.91}, "free_adsorbate": {"highest_filled": -9.06, "lowest_empty": -2.45}, "with_the_adsorbate_on_the_mesh": {"highest_filled": -8.21, "lowest_empty": -2.52, "shares_of_those_on_the_adsorbate": [0.0, 0.01]}}}, "runs_below": "They are those on the slab with its adsorbate, and any that ran out of memory. The references' had like inputs, and are left out with their warnings. The first steps were stopped after six on purpose, which the DFT code can call a failure.", "run_times": ["relaxations with a learned potential, and not DFT (112 atoms): 18 s on one shared H100.", "search for poses with the learned potential PET-MAD-S 1.6.0 and D3 (112 atoms): 1,140 s on 16 vCPUs (AMD EPYC).", "r²SCAN+rVV10 first steps from several poses in the DFT code, 3 runs (112 atoms): 373 to 742 s each on 8 vCPUs (AMD EPYC, Intel Xeon).", "r²SCAN+rVV10 relaxation (112 atoms): 218 s on 8 vCPUs (Intel Xeon).", "r²SCAN+rVV10 forces at displaced structures, for vibrations, in the DFT code (112 atoms): 3,317 s on 8 vCPUs (Intel Xeon).", "r²SCAN+rVV10 single point, 4 runs (112 atoms): 224 to 499 s each on 8 vCPUs (AMD EPYC, Intel Xeon).", "rev-vdW-DF2 and RPBE single points (112 atoms): 128 s on 8 vCPUs (Intel Xeon).", "HSE06 single point (112 atoms): 1,569 s on 8 vCPUs (Intel Xeon).", "run in the DFT code that needed more memory: 2,322 s on 8 vCPUs (Intel Xeon).", "ωB97M-V single point (112 atoms): 2,288 s on 16 vCPUs (Intel Xeon)."]}